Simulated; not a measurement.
{"property": "hyperfine couplings of a paramagnetic defect, as ESR and ENDOR would see them", "host": "rock-salt MgO", "formula": "MgO", "defect": "Fe on a site of Mg", "symbol": "Fe_Mg", "charge": 2, "spin_S": "2", "method": "Every coupling is calculated by DFT, and not measured, in the plane-wave PAW program VASP 6.6.1 (a patched build), with the tensors as in Szász, Hornos, Marsman and Gali (Phys. Rev. B 88, 075202). Each is under its method's name: the screened hybrid HSE06; DD-PBE0, an unscreened hybrid with a share of 1/ε∞ = 0.333 of exact exchange (with ε∞ from r²SCAN in our DFT code); the meta-GGA r²SCAN; or the GGA PBEsol. With less exact exchange a trapped carrier tends to spread further. The cell has 160 sites, on r²SCAN's lattice from our DFT code, with the Γ point alone, a cutoff of 405 eV and the PAW files Fe_pv, Mg_pv and O. The starting structure and the spin came from an earlier search over sites, shapes and spins, in r²SCAN and HSE06 in our DFT code. HSE06 relaxed it at that spin, aiming at forces under 0.05 eV/Å. Each method was then made self-consistent at that one structure and spin, from HSE06's orbitals. The contact term includes VASP's perturbative term for the core's polarisation at Fe and O, which VASP finds with a GGA's potential in every method. It leaves out the frozen core's polarisation at Mg. No zero-field splitting is given, since this method can't give one for spins on heavier atoms or on separate anions. The calculation is scalar-relativistic, with no spin–orbit coupling, and so has no g shift and no orbital term. It has no vibrations either. Nuclear spins, moments and abundances are from EasySpin's table, after Stone (IAEA INDC(NDS)-0658 and 0650).", "lab_check": "For transition-metal guests' own nuclei, the method missed its check against 28 measured couplings: HSE06's median error in a coupling's size was 39%, with 8 within 30%. DD-PBE0's was 39%, r²SCAN's 51% and PBEsol's 48%. Even the 16 d³ and d⁵ ions of V to Fe, which have little orbital moment, were all too small in size in HSE06, by 30 to 57%. The 5 d⁷ and d⁸ ions of Co, Ni and Cu, whose orbital term is left out, were all too large, by 15 to 216%. For nuclei other than transition-metal guests' own, the method passed its check against 73 measured couplings of 45 centres: HSE06's median error in a coupling's size was 7%, with 65 within 30%. DD-PBE0's was 7%, r²SCAN's 10% and PBEsol's 19%. HSE06's median error in 16 measured quadrupole couplings' sizes was 8%, and 58 of 71 centres had the point group of their source's model. Signs weren't checked, and many of the measured values were read from abstracts or from others' tables. Another 8 measured centres have no finished calculation.", "known_error": "In tests in HSE06 on a few centres, the largest coupling of the atom with the most spin changed by up to 7% in a cell twice as large (5 centres, in SiC, AlN, Si₃N₄ and HfO₂), by up to 3% with a higher cutoff and finer grids (9 centres), and by under 1% when relaxed further (10). In the first two of those tests, weaker couplings changed by up to 11% and 6%. All of those were at the Γ point. For five more centres in smaller cells of InGaZnO₄, In₂O₃ and ZnO, three of them at a mean-value point, the higher cutoff and finer grids changed none by over 4%. In narrower gaps the spin reaches further, and the errors are larger: for Se⁺ in Si, in PBEsol, 512 sites on a mesh changed the nearest Si's coupling by about 20%, and a weaker one by over a factor of two. Each PAW file was tested on a few small radicals or free ions, against all-electron X2C in PySCF in the same functional, with the coupling's operator by our own code. Each isotope below has VASP's error in a for the worst test with s-like spin, and for the worst with pure p or d spin, whose a comes from polarisation alone, where there was such a test. Those errors are percentages of the all-electron HSE06 value, and a positive one lies on the side away from zero. With p or d spin, much of r²SCAN's and PBEsol's difference from HSE06 in a is this error in the core's treatment, so b and the atoms' spins compare the functionals more fairly. The field gradients weren't tested in that way. Quadrupole couplings of B, Zn, Ga, Ge and In may be somewhat off. Searching 47 defects again, with three times the random moves, found a state that was over 0.1 eV lower at 5 of their 154 stable charges (3%), all in oxides.", "definitions": "Couplings are for H = S·A·I, with the state's whole spin S, and include the sign of the isotope's magnetic moment. The isotropic part a is the contact term. The axial part b is half of the dipolar principal value of largest size, so an axial tensor has a + 2b along its axis and a − b across it. At g = 2, 28.0 MHz splits a line by 1 mT. Vzz is the electric field gradient's principal value of largest size, and η is |Vxx − Vyy|/|Vzz|. In the methods other than HSE06, b and Vzz are from the principal values whose axes lie nearest to HSE06's. An atom's spin is the net spin, in electrons, of all the space that is nearer to it than to any other atom, so a vacancy's is shared among its neighbours. The parts by angular momentum are those within its PAW sphere, which misses much of a diffuse orbital and can take in some of a neighbour's. Places are in Å from the defect's middle. They and the axes are in the Cartesian frame of the primitive cell below. A small v is a vacancy.", "notes": ["Another state, with S = 1, was relaxed too, and in HSE06 lies 0.14 eV above this one.", "Spin lies in the d shell of Fe. Except in high-spin d⁵ and octahedral d³, the missing orbital term can change its couplings by up to a factor of three, or even their sign."], "structure_in_HSE06": {"in_words": "One Fe lies on a 6-fold site of Mg, with 6 O at 1.90 to 2.09 Å.", "atoms_as_element_x_y_z_spin": ["Fe 0.00 0.00 0.00 3.64", "O 0.00 0.00 -1.90 0.01", "O 0.00 0.00 1.90 0.01", "O 0.00 1.90 0.00 0.01", "O 0.00 -1.90 0.00 0.01", "O 2.09 0.00 0.00 0.14", "O -2.09 0.00 0.00 0.14"]}, "spin_on_all_atoms_by_element": {"HSE06": {"Fe": 3.64, "Mg": 0.03, "O": 0.33}, "DD-PBE0": {"Fe": 3.76, "Mg": 0.02, "O": 0.21}, "r²SCAN": {"Fe": 3.45, "Mg": 0.04, "O": 0.52}, "PBEsol": {"Fe": 3.21, "Mg": 0.05, "O": 0.73}}, "isotopes": {"⁵⁷Fe": {"I": "1/2", "γ/2π_MHz/T": 1.379, "natural_abundance_percent": 2.119, "tests_on_radicals": {"with pure d spin": {"all_electron_a_in_HSE06_MHz": -40.0, "VASP's_error_percent": {"HSE06": -3, "r²SCAN": 23, "PBEsol": 2}}}}, "¹⁷O": {"I": "5/2", "γ/2π_MHz/T": -5.774, "Q_barn": -0.0256, "natural_abundance_percent": 0.038, "tests_on_radicals": {"with s-like spin": {"all_electron_a_in_HSE06_MHz": -275, "VASP's_error_percent": {"HSE06": 3, "r²SCAN": 15, "PBEsol": 6}}, "with pure p spin": {"all_electron_a_in_HSE06_MHz": -58.8, "VASP's_error_percent": {"HSE06": 5, "r²SCAN": 69, "PBEsol": 19}}, "VASP's_error_in_b_in_HSE06_percent": 2}}, "²⁵Mg": {"I": "5/2", "γ/2π_MHz/T": -2.608, "Q_barn": 0.199, "natural_abundance_percent": 10.0, "tests_on_radicals": {"with s-like spin": {"all_electron_a_in_HSE06_MHz": -177, "VASP's_error_percent": {"HSE06": 0, "r²SCAN": -6, "PBEsol": 0}}, "VASP's_error_in_b_in_HSE06_percent": 1}}}, "about_the_shells": "No symmetry was imposed on the runs. The approximate point group has those of the crystal's operations that keep the nearby atoms within 0.07 Å (0.2 Å in a flexible network, if its bonds match), and the main spins and their couplings within 15%, in HSE06 or on a mesh if one was run. Spins and tensors are averaged over it, since the supercell and its k-point often have less symmetry than the defect. Where they split like nuclei by more than that, the group found is too low. A shell is the nuclei of one element that lie about as far from the defect's middle and whose principal values match within about 5% of the largest, by symmetry or by chance. Its values are their mean, and its place, neighbours and axis are those of one of them. Only the defect's own atoms, those with the most spin and the most strongly coupled are given, and none that lies nearly as close to the defect's image in the next cell. The values are for one frozen structure, whose spin can be gathered on fewer atoms than ESR finds. A real centre that hops or tunnels between like distortions shows their average, and one on another of the host's sites may differ.", "approximate_point_group": "D4h", "shells": [{"nucleus": "⁵⁷Fe", "count": 1, "role": "the defect's own and the one with the most spin in HSE06", "place_Å": "0.00 0.00 0.00", "neighbours": "6 O at 1.90 to 2.09 Å", "spin_on_each_atom": {"HSE06": 3.638, "DD-PBE0": 3.761, "r²SCAN": 3.447, "PBEsol": 3.214}, "spin_in_its_sphere_in_HSE06": {"s": 0.018, "p": 0.025, "d": 3.572}, "isotropic_a_MHz": {"HSE06": -16.0, "DD-PBE0": -16.5, "r²SCAN": -12.8, "PBEsol": -13.5}, "core's_part_of_a_in_HSE06_MHz": -31.4, "axial_b_MHz": {"HSE06": 3.17, "DD-PBE0": 2.93, "r²SCAN": 3.4, "PBEsol": 3.77}, "principal_values_in_HSE06_MHz": [-19.1, -19.1, -9.62], "axis_of_b_in_HSE06": "1.00 0.00 0.00"}, {"nucleus": "¹⁷O", "count": 2, "place_Å": "2.09 0.00 0.00", "from_the_nearest_atom_with_the_most_spin_Å": 2.09, "neighbours": "1 Fe at 2.09 Å and 5 Mg at 2.11 to 2.16 Å", "spin_on_each_atom": {"HSE06": 0.137, "DD-PBE0": 0.129, "r²SCAN": 0.151, "PBEsol": 0.16}, "spin_in_its_sphere_in_HSE06": {"s": 0.007, "p": 0.118}, "isotropic_a_MHz": {"HSE06": -14.1, "DD-PBE0": -14.5, "r²SCAN": -16.5, "PBEsol": -13.5}, "core's_part_of_a_in_HSE06_MHz": 4.82, "axial_b_MHz": {"HSE06": -4.61, "DD-PBE0": -4.57, "r²SCAN": -4.62, "PBEsol": -4.14}, "principal_values_in_HSE06_MHz": [-23.3, -9.5, -9.5], "axis_of_b_in_HSE06": "1.00 0.00 0.00", "quadrupole_coupling_eQVzz/h_MHz": {"HSE06": -2.04, "DD-PBE0": -2.03, "r²SCAN": -1.97, "PBEsol": -1.77}, "η_in_HSE06": 0.0}, {"nucleus": "¹⁷O", "count": 4, "place_Å": "0.00 -1.90 0.00", "from_the_nearest_atom_with_the_most_spin_Å": 1.9, "neighbours": "1 Fe at 1.90 Å and 5 Mg at 2.14 to 2.39 Å", "spin_on_each_atom": {"HSE06": 0.013, "DD-PBE0": -0.01, "r²SCAN": 0.046, "PBEsol": 0.08}, "spin_in_its_sphere_in_HSE06": {"s": 0.002, "p": 0.006}, "isotropic_a_MHz": {"HSE06": -5.25, "DD-PBE0": -5.37, "r²SCAN": -6.06, "PBEsol": -4.16}, "core's_part_of_a_in_HSE06_MHz": 0.4, "axial_b_MHz": {"HSE06": 2.86, "DD-PBE0": 3.31, "r²SCAN": 2.27, "PBEsol": 2.08}, "principal_values_in_HSE06_MHz": [-8.75, -7.47, 0.47], "axis_of_b_in_HSE06": "0.00 1.00 0.00", "quadrupole_coupling_eQVzz/h_MHz": {"HSE06": -5.3, "DD-PBE0": -5.59, "r²SCAN": -4.81, "PBEsol": -4.18}, "η_in_HSE06": 0.11}, {"nucleus": "²⁵Mg", "count": 4, "place_Å": "0.00 -2.13 2.13", "from_the_nearest_atom_with_the_most_spin_Å": 3.01, "neighbours": "6 O at 2.06 to 2.14 Å", "spin_on_each_atom": {"HSE06": 0.002, "DD-PBE0": 0.002, "r²SCAN": 0.003, "PBEsol": 0.004}, "spin_in_its_sphere_in_HSE06": {"s": 0.001}, "isotropic_a_MHz": {"HSE06": -0.36, "DD-PBE0": -0.36, "r²SCAN": -0.35, "PBEsol": -0.41}, "axial_b_MHz": {"HSE06": -0.19, "DD-PBE0": -0.19, "r²SCAN": -0.19, "PBEsol": -0.2}, "principal_values_in_HSE06_MHz": [-0.75, -0.18, -0.17], "axis_of_b_in_HSE06": "0.00 0.71 -0.71", "quadrupole_coupling_eQVzz/h_MHz": {"HSE06": -2.39, "DD-PBE0": -2.41, "r²SCAN": -2.39, "PBEsol": -2.19}, "η_in_HSE06": 0.57}, {"nucleus": "²⁵Mg", "count": 2, "place_Å": "4.25 0.00 0.00", "from_the_nearest_atom_with_the_most_spin_Å": 4.25, "neighbours": "6 O at 2.06 to 2.16 Å", "spin_on_each_atom": {"HSE06": 0.006, "DD-PBE0": 0.005, "r²SCAN": 0.007, "PBEsol": 0.007}, "spin_in_its_sphere_in_HSE06": {"s": 0.001, "p": 0.001, "d": 0.001}, "isotropic_a_MHz": {"HSE06": -0.39, "DD-PBE0": -0.35, "r²SCAN": -0.48, "PBEsol": -0.62}, "axial_b_MHz": {"HSE06": -0.13, "DD-PBE0": -0.12, "r²SCAN": -0.14, "PBEsol": -0.14}, "principal_values_in_HSE06_MHz": [-0.65, -0.26, -0.26], "axis_of_b_in_HSE06": "1.00 0.00 0.00", "quadrupole_coupling_eQVzz/h_MHz": {"HSE06": 2.05, "DD-PBE0": 2.06, "r²SCAN": 2.07, "PBEsol": 1.79}, "η_in_HSE06": 0.0}, {"nucleus": "²⁵Mg", "count": 8, "place_Å": "2.15 0.00 -2.11", "from_the_nearest_atom_with_the_most_spin_Å": 3.01, "neighbours": "6 O at 2.05 to 2.16 Å", "spin_on_each_atom": {"HSE06": 0.0, "DD-PBE0": 0.0, "r²SCAN": 0.001, "PBEsol": 0.002}, "isotropic_a_MHz": {"HSE06": -0.17, "DD-PBE0": -0.15, "r²SCAN": -0.17, "PBEsol": -0.24}, "axial_b_MHz": {"HSE06": -0.18, "DD-PBE0": -0.18, "r²SCAN": -0.18, "PBEsol": -0.18}, "principal_values_in_HSE06_MHz": [-0.53, 0.02, 0.0], "axis_of_b_in_HSE06": "0.71 0.00 -0.70", "quadrupole_coupling_eQVzz/h_MHz": {"HSE06": 2.4, "DD-PBE0": 2.42, "r²SCAN": 2.38, "PBEsol": 2.22}, "η_in_HSE06": 0.61}], "agreement_between_methods": {"about": "Each is against HSE06. The overlap is 1 − Σ|s − s′|/Σ(|s| + |s′|) over all atoms, and is 1 where their spins are the same. The counts and the mean are over the shells above that have a principal value of 5 MHz or more in HSE06, and the mean is of the changes' sizes, in the principal value whose axis lies nearest to that of HSE06's largest.", "DD-PBE0": {"overlap_of_the_atoms'_spins": 0.97, "shells_with_the_same_sign_of_a": "3 of 3", "same_strongest_shell": true, "mean_change_in_the_largest_principal_value_percent": 3}, "r²SCAN": {"overlap_of_the_atoms'_spins": 0.95, "shells_with_the_same_sign_of_a": "3 of 3", "same_strongest_shell": true, "mean_change_in_the_largest_principal_value_percent": 10}, "PBEsol": {"overlap_of_the_atoms'_spins": 0.89, "shells_with_the_same_sign_of_a": "3 of 3", "same_strongest_shell": true, "mean_change_in_the_largest_principal_value_percent": 12}}, "host_crystal": {"space_group": "Fm-3m", "primitive_cell_Å": ["2.1019 -2.1019 0.0000", "-2.1019 0.0000 -2.1019", "2.1019 2.1019 0.0000"], "supercell_matrix": [[1, 4, 5], [-1, -2, 3], [3, -2, -1]], "nearest_image_Å": 12.6}, "run_times": ["a rough start in PBEsol or PBEsol+U, an HSE06 relaxation, and the couplings in HSE06 and then in the three other methods, in VASP (160 atoms): 8,651 s on 16 vCPUs (Intel Xeon).", "a rough start in PBEsol or PBEsol+U and an HSE06 relaxation of the other state, in VASP (160 atoms): 7,488 s on 16 vCPUs (AMD EPYC)."]}